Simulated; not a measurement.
{"formula": "W5Si3", "space_group": "I4/mcm", "property": "dilute substitutional solute", "of": {"solute": "Nb"}, "method": {"name": "r²SCAN supercell, relaxed in a fixed cell and corrected for its strain", "program": "dft", "known_error": "In pure non-magnetic metals, plain r²SCAN missed 22 measured heats of solution by 0.13 eV on average and up to 0.5, 32 changes of volume by 0.6 Å³ and up to 3.8, with transition metals' the worst, and 18 bindings with a vacancy by 0.07 eV and up to 0.2, and all three heats at saturation were 0.3 to 0.7 eV too high; no compound was checked."}, "notes": ["One atom of Nb took the place of one of W or Si in a supercell of 48 atoms that repeats every 9.6 Å, and the atoms were relaxed in the fixed cell. Each of four unlike sites was calculated.", "No site between the atoms was calculated. Each relaxation kept its starting symmetry, so a lower form with less would have been missed. Zero-point motion and the entropy of vibrations are left out.", "An element's sites are numbered in the order in which the structure lists them.", "The values leave out spin–orbit coupling."], "values": {"replaces": "W", "site": ["W", "16k", 0.0755, 0.2236, 0], "heat_of_solution_from_its_element_eV": -1.07, "chemical_potential_of_the_replaced_atom_for_that_heat_from_its_element_eV": 0.0, "heat_of_solution_at_saturation_eV": -0.15, "change_of_volume_Å3_per_solute_atom": 2.3}, "structure": {"cell": {"a": 9.618, "c": 4.941}, "sites": [["W", "4b", 0, 0.5, 0.25], ["W", "16k", 0.0755, 0.2236, 0], ["Si", "4a", 0, 0, 0.25], ["Si", "8h", 0.1678, 0.6678, 0]], "relaxed_in": "r²SCAN", "starting_structure": "a calculated one from the Materials Project"}, "ground_state": {"method": "r²SCAN", "program": "dft", "energy_above_hull_meV_per_atom": 20, "magnetic_order": "none"}, "notes_on_the_results": {"notes": ["Its heat of solution on W2 is −1.07 eV, counted from bcc Nb (space group Im-3m), so dissolving it gives off heat. That is for the growth of the host that favours the solute most, with a chemical potential, counted from the element at 0 K, of 0.00 eV for W, in equilibrium with solid W₃Si₄ from Alexandria. It would be −0.68 eV on W1, 1.25 eV on Si2 and 2.63 eV on Si1, in the growth that favours each. At saturation the heat on W2 is −0.15 eV, with chemical potentials, counted from the elements at 0 K, of −0.92 eV for Nb and 0.00 eV for W, in equilibrium with solid Nb₂W₃Si₃ from our own calculations. That heat depends on how stable solid Nb₂W₃Si₃ really is, for which only a predicted structure was used. With little or no cost even then, it may dissolve far beyond the dilute limit, or form a compound that isn't listed. The host lies 20 meV per atom above its competing phases, which set the chemical potentials. Its own atoms' are on average that much higher, and one element's may be several times that, which would shift the heats.", "Relaxing moves the nearest atoms: 6 Si by 0.02 Å outwards on average; 5 W by 0.01 Å outwards on average. By the cell's stress and the host's bulk modulus, each atom of Nb would swell the crystal by 2.3 Å³, or 16% of a mean atom's volume. The Nb has next to no moment."]}, "run_times": {"this_property": ["Choice of a supercell: 3 s on 16 vCPUs (AMD EPYC).", "r²SCAN single point, 11 runs: from 34 s (48 atoms, 3×3×3 k-mesh, spin-polarised) to 2.2 min (48 atoms, 200 k-points) on 16 vCPUs (AMD EPYC), summing to 11 min.", "r²SCAN relaxation in a fixed cell, 8 runs (48 atoms, 3×3×3 k-mesh): from 21 s (3 steps) to 43 s (7 steps) on 16 vCPUs (AMD EPYC), summing to 4.1 min.", "Together these used 4.1 vCPU-hours.", "Its runs, timed or not, include those on the perfect crystal, but not any shared ones behind its elements' energies and its competing phases."]}}